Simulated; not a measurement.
{"formula": "BaPt2Sn", "space_group": "Pnma", "property": "electric field gradients and quadrupole couplings", "method": {"name": "r²SCAN", "program": "dft", "known_error": "These runs use's own PAW data, which differ from the ground state's."}, "notes": ["The gradients are for atoms at rest. Vzz is the tensor's principal value of largest size. A coupling is the size of eQVzz/h, for the isotope's tabulated quadrupole moment Q (Stone, IAEA, INDC(NDS)-0833, 2021). A site's number counts its element's sites in the structure's order.", "Spin–orbit coupling is left out, which can move the gradients at and beside Pt and Sn. In our tests it moved some heavy elements' by next to nothing, and Bi's in Bi₂Se₃ by over half."], "caution": "Some of these results are doubtful; see the notes after them.", "structure": {"cell": {"a": 8.036, "b": 4.443, "c": 11.225}, "sites": [["Ba", "4c", 0.1353, 0.25, 0.1288], ["Pt", "4c", 0.1654, 0.25, 0.8098], ["Pt", "4c", 0.194, 0.25, 0.4234], ["Sn", "4c", 0.4874, 0.25, 0.8871]], "relaxed_in": "r²SCAN", "starting_structure": "a calculated one from the Alexandria database"}, "values": {"sites": {"Ba": {"Vzz_1e21_V_per_m2": -5.51, "asymmetry": 0.41, "isotope": "137Ba", "quadrupole_coupling_size_MHz": 31.4, "highest_NQR_line_MHz": 16.2}, "Pt1": {"Vzz_1e21_V_per_m2": 27.2, "asymmetry": 0.97}, "Pt2": {"Vzz_1e21_V_per_m2": 24.5, "asymmetry": 0.61, "Vzz_axis": "at 61° to its shortest bond (to Sn)"}, "Sn": {"Vzz_1e21_V_per_m2": -10.2, "asymmetry": 0.85}}}, "ground_state": {"method": "r²SCAN", "program": "dft", "energy_above_hull_meV_per_atom": 26, "magnetic_order": "none"}, "notes_on_the_results": {"notes": ["By Löwdin's projections in the DFT code, Pt1's d orbitals hold 9.16 electrons, and dxy + dx²−y² − (dxz + dyz)/2 − dz² is −0.10, with z along the axis of Vzz; Pt2's d orbitals hold 9.13 electrons, and dxy + dx²−y² − (dxz + dyz)/2 − dz² is −0.13, with z along the axis of Vzz. These counts move charge from anions to cations, so they compare only between sites with like neighbours, and to about 0.03 electron. A positive imbalance makes Vzz more positive, but uneven p orbitals, which aren't counted, often outweigh it.", "The gradient at Pt1 and Pt2 is what is left of large parts that cancel.", "At Ba and Sn, a coarser mesh of k-points may change the gradient by up to a quarter, or by 0.04 × 10²¹ V/m² where it is small.", "We haven't compared a gradient at Pt1 and Pt2 with measurement, so the known error doesn't cover it.", "Where the asymmetry is near 1, Vzz's sign and axis say little."]}, "run_times": {"this_property": ["r²SCAN single point with electric field gradients (16 atoms, 490 k-points): 1.9 min on 4 vCPUs (Intel Xeon).", "r²SCAN single point with electric field gradients on a coarser k-mesh as a check (16 atoms, 240 k-points): 38 s on 4 vCPUs (Intel Xeon).", "r²SCAN single point (16 atoms, 240 k-points): 35 s on 16 vCPUs (Intel Xeon).", "Together these used 19 vCPU-minutes."]}}